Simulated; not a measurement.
{"formula": "PtGaTaO6", "space_group": "P4_2nm", "property": "piezoelectric response", "method": {"name": "r²SCAN, from the Berry phases and stresses of strained cells, the Born charges and the vibrations at Γ, at 0 K", "program": "dft", "known_error": "In our tests of r²SCAN on three crystals like wurtzite, d₃₃ was 2 to 20% from the measured one, and a soft crystal's coefficients, or those whose electrons' and atoms' parts largely cancel, can be much further off."}, "notes": ["The coefficients are the independent ones of one domain, in Voigt's notation, with x along a and y in the plane of a and b. e is for a held strain, and d for a free crystal. Both change sign in the inverted crystal.", "The values leave out spin–orbit coupling.", "The remaining notes are on the crystal's structure and ground state.", "In our tests on compounds of Rh, Ir, Pd, Pt or Au with oxygen or a halogen, the gap in r²SCAN was typically 30 to 50% narrower than HSE06's, which may itself be too wide."], "caution": "Some of these results are doubtful; see the notes after them.", "structure": {"cell": {"a": 4.619, "c": 9.177}, "sites": [["Pt", "2a", 0, 0, 0], ["Ga", "2a", 0, 0, 0.3332], ["Ta", "2a", 0, 0, 0.6669], ["O", "4c", 0.1928, 0.1928, 0.169], ["O", "4c", 0.1939, 0.1939, 0.5015], ["O", "4c", 0.1982, 0.1982, 0.829]], "relaxed_in": "r²SCAN", "starting_structure": "a calculated one from the Alexandria database"}, "values": {"largest_longitudinal_e_C_per_m2": 0.49, "largest_longitudinal_d_pC_per_N": 1.4, "largest_shear_d_pC_per_N": 1.4, "size_of_hydrostatic_d_pC_per_N": 0.5, "largest_longitudinal_g_mV_m_per_N": 8.0, "largest_thickness_coupling_k2_percent": 0.3, "largest_shear_thickness_coupling_k2_percent": 0.1, "largest_clamped_film_e31f_C_per_m2": 0.18, "largest_harvesting_figure_GPa": 0.22, "e_C_per_m2": {"e15": 0.04, "e31": -0.02, "e33": -0.49}, "d_pC_per_N": {"d15": 0.4, "d31": 0.4, "d33": -1.4}, "elastic_constants_GPa": {"C11": 297, "C12": 227, "C13": 173, "C33": 466, "C44": 106, "C66": 213}}, "ground_state": {"method": "r²SCAN", "program": "dft", "energy_above_hull_meV_per_atom": 27, "magnetic_order": "none"}, "notes_on_the_results": {"notes": ["The longitudinal e is largest in size along c, at −0.49 C/m². Of that, −0.16 comes from the electrons with the atoms held, and −0.33 from the atoms' shifts, to which the vibration at 208 cm⁻¹ (57% Ta and 35% Pt, by kinetic energy) gives −0.52.", "A plate's most nearly longitudinal thickness vibration has a coupling k² of up to 0.3%, with the plate's normal along c. Along it, the static permittivity with the cell held is 19.0, and the stiffness against stretching is 466 GPa. A shear thickness vibration's k² is up to 0.1%, with the normal along (x, y, z) = (0.59, 0.00, 0.80). Its motion is along (x, y, z) = (0.87, 0.00, −0.49), with an e of 0.16 C/m² in size and a stiffness at zero field of 99.3 GPa. The static permittivity along that normal is 18.4.", "In a film that its substrate holds in the plane, the transverse coefficient e₃₁,f, which is the charge on its faces for a stretch in the plane, is up to 0.18 C/m² in size, with the film's normal along (x, y, z) = (0.89, 0.00, 0.46). With that normal, e₃₁,f is −0.18 C/m² for a stretch along (x, y, z) = (−0.46, 0.00, 0.89), against −0.02 for one across that. Of the −0.18, −0.25 comes from the electrons with the atoms held, and +0.07 from the atoms' shifts, to which the vibration at 559 cm⁻¹ (94% O, by kinetic energy) gives +0.67. The harvesting figure e₃₁,f²/ε is up to 0.22 GPa, with the normal along (x, y, z) = (0.89, 0.00, 0.45), where the film's relative permittivity is 17.6.", "In size, the largest longitudinal d is 1.4 pC/N, along c. The largest voltage coefficient g of a plate with electrodes on its faces, which is d over the free crystal's permittivity, both along its normal, is 8.0 mV m/N, along c. The largest shear coefficient of any cut is 1.4 pC/N in size, with the field along any direction 34° from c, and the shear in a plane that contains the field. The hydrostatic coefficient, which is the polarisation that an equal pressure on all sides gives, is 0.5 pC/N in size. For a field along the polar axis, in whichever sense gives the larger result, the least of the three principal strain coefficients is −0.4 pC/N. That is no further from zero than its error of 0.8 pC/N, so its sign isn't settled."]}, "run_times": {"this_property": ["r²SCAN DFPT Γ-point phonons, permittivity and Born charges with their ground state (18 atoms, 64 k-points, further k-points of its own for the field's response): 73 s on 16 vCPUs (Intel Xeon).", "r²SCAN single point with Berry-phase polarisation, 3 runs (18 atoms, 196 k-points): 31 to 47 s each on 4 vCPUs (Intel Xeon), summing to 2.0 min.", "r²SCAN single point with Berry-phase polarisation, 2 runs (18 atoms, 196 k-points): 14 to 21 s each on 16 vCPUs (Intel Xeon).", "Together these used 37 vCPU-minutes."]}}